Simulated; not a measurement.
{"formula": "Y3PTe2", "space_group": "C2/m", "property": "surface energy and work function", "of": {"face": "(0 0 1)", "termination": "half a plane of Te, with 3 Y at 1.99 Å beneath it as cut"}, "method": {"name": "r²SCAN+rVV10 on a slab", "program": "dft", "known_error": "In our r²SCAN tests, work functions were 0.2 eV too low on average and up to 0.7 (37 faces of 16 crystals), and five elements' mean surface energies within 21% of measurement; compounds' are untested."}, "notes": ["The surface stress is rough: in our test on one face of a metal, it went from 0.8 to 1.9 N/m with the mesh and the thickness.", "The cut leaves half of one plane on each side, and a face that ends in a whole plane can have very different values.", "The cut breaks 19.7 Y–Te (3.01 to 3.21 Å) bonds per nm², for the two new faces together.", "The slab is bare and stoichiometric. A learned potential (PET-OMat) chose its cut and starting positions, from which r²SCAN+rVV10 relaxed it. A reconstruction may have been missed, and no other thickness was tried.", "The values leave out spin–orbit coupling."], "structure": {"cell": {"a": 7.272, "b": 12.576, "c": 7.442, "beta": 108.98}, "sites": [["Y", "4i", 0.2875, 0, 0.7867], ["Y", "8j", 0.2473, 0.3209, 0.7811], ["P", "4g", 0, 0.332, 0], ["Te", "2a", 0, 0, 0], ["Te", "2d", 0, 0.5, 0.5], ["Te", "4h", 0, 0.1587, 0.5]], "relaxed_in": "r²SCAN+rVV10", "starting_structure": "a calculated one from the Alexandria database", "slab": {"atoms": 48, "thickness_A": 14.1, "surface_cell": {"a": 7.26, "b": 12.59, "gamma": 90.1}}}, "values": {"surface_energy_J_per_m2": 1.14, "work_function_eV": 4.55, "tensile_surface_stress_averaged_over_directions_N_per_m": 1.0, "outer_atoms_move_out_from_slab_middle_A": {"Te": -0.02}}, "ground_state": {"method": "r²SCAN+rVV10", "program": "dft", "energy_above_hull_meV_per_atom": 12, "magnetic_order": "none"}, "run_times": {"this_property": ["The learned potential PET-OMat, first guess at the structure, which DFT may not use (12 atoms): 10 s on 4 vCPUs (Intel Xeon).", "The learned potential PET-OMat, screening and relaxations of candidate slabs, 3 runs (at most 112 atoms): from 39 s (1 face) to 3.9 min (17 faces) on 16 vCPUs, summing to 5.3 min.", "r²SCAN+rVV10 relaxation in a fixed cell, 3 runs (48 atoms, cell with vacuum, 5 steps): from 44 s (15 k-points) to 62 s (16 k-points) on 16 vCPUs (AMD EPYC), summing to 2.7 min.", "r²SCAN+rVV10 single point, 6 runs: from 39 s (12 atoms, 770 k-points) to 1.9 min (48 atoms, 40 k-points, cell with vacuum) on 16 vCPUs (AMD EPYC), summing to 6.2 min.", "Together these used 3.8 vCPU-hours.", "These runs were for 3 cuts of its faces together."]}}